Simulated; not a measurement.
{"formula": "Zr3ZnAl3Ge2", "space_group": "P-62m", "property": "orbital make-up of the electronic states", "method": {"name": "r²SCAN, with Löwdin's projections of the states", "program": "our DFT code", "known_error": "In our tests on 61 crystals, our DFT code and VASP agreed within 0.05 eV on a centre and 1 point on a share nine times in ten, but another choice of orbitals often changes a share by 10 to 60% of itself, and typically moves a centre by 0.1 eV, or by 0.3 for an early metal's d and 0.7 for a metal's p."}, "notes": ["Our DFT code projects the states on free atoms' orbitals, made orthogonal by Löwdin's method, and our own script averages over energy, so counts and shares are approximate.", "A shell's centre is the mean energy of the middle 80% of its filled states, over all its element's atoms, and its marks are the means around their 10% and 90% points. Its count includes its share of the bonds, so a formally empty shell has one too.", "In our tests against measurement (in arXiv:1505.05245 and arXiv:2007.11150), r²SCAN put the d states of Zn and Cd 1.6 to 3.2 eV too high.", "Energies are from the Fermi level, and states are counted down to −17 eV. A shell may have gaps between its marks, so its centre is a mean and needn't be a level. Weight in a distant band can pull a mark far out, and the centre too.", "Densities of states are of both spins, and are converged to about 5%, except beside narrow peaks and in dips. Those at the Fermi level are averaged over about 0.1 eV, so beside a steep edge they take in its tail.", "The rest of the states lies in shells that aren't named, such as most elements' outer s, or in no orbital, as between the atoms. Most metals' empty p shells aren't projected on, so their neighbours' counts and shares take in part of that weight."], "structure": {"cell": {"a": 6.858, "c": 3.828}, "sites": [["Zr", "3f", 0.3932, 0, 0], ["Zn", "1a", 0, 0, 0], ["Al", "3g", 0.7477, 0, 0.5], ["Ge", "2d", "1/3", "2/3", 0.5]], "relaxed_in": "r²SCAN", "starting_structure": "a calculated one from the Alexandria database"}, "values": {"filled_shells": {"Zr 4d": {"electrons_per_atom": 3.3, "centre_eV": -2.53, "lower_mark_eV": -6.7, "upper_mark_eV": -0.5}, "Zn 3d": {"electrons_per_atom": 9.9, "centre_eV": -8.53, "lower_mark_eV": -8.7, "upper_mark_eV": -8.3}, "Al 3p": {"electrons_per_atom": 2.3, "centre_eV": -4.28, "lower_mark_eV": -9.4, "upper_mark_eV": -1.4}, "Ge 4s": {"electrons_per_atom": 1.2, "centre_eV": -9.99, "lower_mark_eV": -11.2, "upper_mark_eV": -6.0}, "Ge 4p": {"electrons_per_atom": 3.0, "centre_eV": -3.97, "lower_mark_eV": -6.7, "upper_mark_eV": -1.9}}, "states_at_the_fermi_level_per_eV_per_atom": 0.56, "mean_states_per_eV_per_atom_in_ranges_from_the_fermi_level": {"−1.5 to 0 eV": 0.38, "−0.3 to 0 eV": 0.38, "0 to 0.3 eV": 0.63, "0 to 1.5 eV": 0.6}, "shares_at_the_fermi_level_percent": {"Zr 4d": 78, "Al 3p": 10, "Ge 4p": 3, "the rest": 9}, "states_at_the_fermi_level_per_eV_per_atom_of_its_element": {"Zr 4d": 1.3, "Zn 3d": 0.02, "Al 3p": 0.17, "Ge 4s": 0.005, "Ge 4p": 0.08}}, "ground_state": {"method": "r²SCAN", "program": "our DFT code", "energy_above_hull_meV_per_atom": 74, "magnetic_order": "none"}, "notes_on_the_results": {"notes": ["Within 1.5 eV of the Fermi level the density of states, per eV and atom and averaged over about 0.1 eV, is highest (0.78) at +0.70 eV. Within 1.5 eV of the Fermi level it is lowest (0.13) at −0.40 eV."]}, "run_times": {"this_property": ["Our DFT code, r²SCAN single point with density of states (9 atoms, 324 k-points, 2,057-point k-mesh for the density of states): 47 s on 4 vCPUs (AMD EPYC)."]}}